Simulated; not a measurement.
{"formula": "Rb5LiO2Te", "space_group": "P4/mmm", "property": "point defect", "of": {"defect": "Yb on Li's site"}, "method": {"name": "r²SCAN+rVV10 supercell at one k-point, searched from several starting structures in PBEsol, corrected for its size, and set against HSE06's band edges", "program": "VASP 6.6.1, with our DFT code for the band edges and the permittivity, and pydefect 0.10.1 for the correction", "known_error": "Levels of a 4f shell weren't checked against measurement, but in r²SCAN Eu's lay 1.1 and 2.9 eV nearer the valence band, in two crystals, than an empirical model of spectra puts them; formation energies were 0.5 eV off for Schottky and Frenkel pairs, nearly all in halides, and a like calculation of neutral oxygen vacancies was 0.8 eV off."}, "notes": ["Charges from +2 to −1 were calculated, in a supercell of 54 atoms whose images lie 12.3 Å apart. There, at one mean-value k-point, away from Γ, VASP relaxed 13 defect structures with PBEsol, and then, with r²SCAN+rVV10, the best at each charge that the defect held. A relaxation stops, often at its first step in the second functional, once it is predicted to gain under 4 meV more in the first or 8 meV in the second, and that gain is counted. One that runs out of steps may have up to 50 meV left. The size correction (after Kumagai and Oba) uses a static permittivity of 7.4 to 7.7 by axis.", "Only the nearest neighbours are listed, so longer bonds may be left out.", "The remaining notes are on the crystal's structure and ground state.", "Without spin–orbit coupling, a narrow gap in r²SCAN+rVV10 of a compound of Sb, Te, Hg or Tl can be too wide as well as too narrow."], "caution": "Some of these results are doubtful; see the notes after them.", "structure": {"cell": {"a": 5.541, "c": 9.422}, "sites": [["Rb", "1a", 0, 0, 0], ["Rb", "4i", 0, 0.5, 0.2624], ["Li", "1b", 0, 0, 0.5], ["O", "2g", 0, 0, 0.3127], ["Te", "1c", 0.5, 0.5, 0]], "relaxed_in": "r²SCAN+rVV10", "starting_structure": "a calculated one from the Alexandria database"}, "values": {"stable_charges": null, "transition_levels": null, "formation_energy_with_fermi_level_at_valence_band_top_eV": null, "formation_energy_with_fermi_level_in_mid_gap_eV": null}, "ground_state": {"method": "r²SCAN+rVV10", "program": "our DFT code", "energy_above_hull_meV_per_atom": 41, "magnetic_order": "none"}, "notes_on_the_results": {"notes": ["The band edges are HSE06's, by our DFT code, 2.0 eV apart. Aligned by the mean electrostatic potential, HSE06's valence-band top lies 0.60 eV below r²SCAN+rVV10's, and its conduction-band bottom 0.41 eV above r²SCAN+rVV10's, whose gap is 0.94 eV with the supercell's settings. These values leave out spin–orbit coupling, which hardly changes the ground state's gap. Unless it is said below, a deep level stays put while those edges move, so its depth changes by that edge's shift.", "The defect's levels aren't settled, since at a charge of +2, +1, 0 and −1 a run didn't finish or didn't settle.", "The study goes on without counting those runs of the defect, so none of the numbers below is settled. That leaves no calculated state at a charge of +2 and −1, though one there may be stable. It may lie far lower, so any formation energy below may be far too high, and any charge beyond those that were calculated is a guess. As the Fermi level rises through the gap, the defect's charge goes from +1 to 0. (+1/0) lies 0.85 eV above the valence-band top and 1.10 eV below the conduction-band bottom.", "At a charge of +1, it has 2 O at 2.02 Å, where Li had 2 O at 1.77 Å, and lies 1.2 Å off the site. At a charge of 0, with one unpaired electron and 75% of the atoms' spin on one Yb, it has 2 O at 2.02 Å, where Li had 2 O at 1.77 Å, and lies 0.9 Å off the site.", "Formation energy, not settled: 2.76 eV with the Fermi level in mid-gap (1.90 eV at the valence-band top and 2.76 eV at the conduction-band bottom), under the conditions of growth that favour the defect most, with chemical potentials, counted from the elements at 0 K, of −4.51 eV for Yb and −1.37 eV for Li, in equilibrium with solid Rb₂O from the Materials Project, solid RbLiO (structure by analogy), solid Rb₉O₂ from the Materials Project and solid RbYbO₂ from the Materials Project. These energies put the crystal 41 meV per atom above its competing phases of other formulas, so it is taken as level with them, which narrows the chemical potentials' range or fixes them.", "At a charge of +1 the defect can capture an electron from the conduction-band bottom, which frees 1.10 eV. Its luminescence isn't settled, since its levels aren't, so these numbers are only for information. The atoms then move, by 4.7 amu^½ Å in mass-weighted distance, and give 0.40 eV to phonons, so the emission peaks at 0.70 eV. Of that relaxation, 0.27 eV is the correction for the cell's size, mostly for the ions' polarisation beyond it. The motion and its forces are only those within the cell. By the forces that set off that motion, the phonons' mean energy is 27 meV, and so the Huang–Rhys factor is 15. That makes the band 0.25 eV wide at half its height in the cold, and 0.35 eV at 300 K. The two states' parabolas cross 0.30 eV up, which is the classical barrier to capture without light. Any error in HSE06's gap passes into these energies.", "At a charge of +2, +1, 0 and −1 at least one starting structure didn't settle, or rearranged the whole cell, and is left out. Where Yb has a partly filled d or f shell, its levels are less sure, since r²SCAN misplaces such a shell. Spin–orbit coupling is left out, though it is strong in the f shell of Yb."]}, "run_times": {"this_property": ["Our DFT code, r²SCAN single point, 2 runs (9 atoms): 4 s (36 k-points) and 12 s (128 k-points) on 4 vCPUs.", "Our DFT code, r²SCAN single point with band energies, 3 runs (9 atoms): from 4 s (36 k-points, bands at 13 k-points) to 14 s (64 k-points, bands at 4 k-points) on 4 vCPUs, summing to 32 s.", "Our DFT code, HSE06 single point with band energies (9 atoms, 75 k-points, bands at 1 k-point): 70 s on 16 vCPUs (Intel Xeon).", "Our DFT code, r²SCAN DFPT Γ-point phonons, permittivity and Born charges with their ground state (9 atoms, 72 k-points, further k-points of its own for the field's response): 58 s on 16 vCPUs (AMD EPYC).", "pydefect, finite-size charge corrections, 4 runs: 2 to 3 s each on 4 vCPUs (AMD EPYC), summing to 9 s.", "Its runs, timed or not, include those on the perfect crystal, and any on an element, but not those behind its hull of competing phases."]}}